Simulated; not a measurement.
{"formula": "KLiPO3F·H2O", "space_group": "P2_1/c", "property": "Seebeck coefficient against doping and temperature", "of": {"carriers": "electrons"}, "method": {"name": "Boltzmann equation at a constant relaxation time, on r²SCAN's bands with spin–orbit coupling", "program": "The DFT code and BoltzTraP2 26.3.1", "known_error": "In our only tests with gaps over 1 eV in r²SCAN, on three oxides and TiCoSb, whose gaps reach 2.2 eV, it fell short of all 14 measured coefficients, typically by a third. Our checks add no k-points between the lines that a note describes, so a value can occasionally be off by several times what they show, above all where many bands cross near an edge, as in a supercell."}, "notes": ["Each mass is that of one parabolic band with as many electrons and the same conductivity or Seebeck coefficient.", "The values without an axis are for grains of all orientations side by side. In so low a symmetry the axes are the conductivity's principal ones, which are found anew at each doping and temperature.", "While one sign of carrier conducts, the coefficient depends on how the relaxation time changes with energy, and not on its length. The second set of values has scattering in proportion to the density of states, which in doped crystals missed measurements by more, nearly always falling short, and sometimes had the wrong sign.", "The highest power factor is sought among the dopings of 10¹⁷ to 10²¹ per cm³ that give the coefficient the carriers' own sign, and leave the Fermi level within 0.5 eV of the gap.", "Doping only moves the Fermi level in the static crystal's bands, which is crude at 10²¹ per cm³. Phonon drag and polarons are left out, and whether the crystal can be so doped or so heated isn't calculated.", "The remaining notes are on the crystal's structure and ground state.", "The gap in r²SCAN is typically 20 to 30% too narrow, by our tests."], "caution": "Some of these results are doubtful; see the notes after them.", "values": {"net_doping_per_cm3": [1e+18, 1e+19, 1e+20, 1e+21], "seebeck_coefficient_microvolt_per_K": {"300 K": [-416, -224, -74, null], "600 K": [-505, -309, -132, null], "900 K": [-558, -361, -175, null]}, "seebeck_coefficient_with_scattering_by_density_of_states_microvolt_per_K": {"300 K": [-372, -183, -49, null], "600 K": [-459, -264, -96, null], "900 K": [-510, -314, -133, null]}, "seebeck_coefficient_by_axis_microvolt_per_K": {"best conducting": {"300 K": [-416, -224, -73, null], "600 K": [-505, -309, -132, null], "900 K": [-559, -362, -176, null]}, "second": {"300 K": [-415, -223, -73, null], "600 K": [-505, -309, -132, null], "900 K": [-556, -359, -172, null]}, "third": {"300 K": [-415, -224, -74, null], "600 K": [-506, -310, -133, null], "900 K": [-559, -362, -176, null]}}, "conductivity_over_relaxation_time_1e18_per_ohm_m_s": {"300 K": [0.051, 0.51, 5.0, null], "600 K": [0.05, 0.5, 4.9, null], "900 K": [0.049, 0.49, 4.8, null]}, "conductivity_over_relaxation_time_by_axis_1e18_per_ohm_m_s": {"best conducting": {"300 K": [0.052, 0.52, 5.1, null], "600 K": [0.051, 0.51, 5.0, null], "900 K": [0.05, 0.5, 4.9, null]}, "second": {"300 K": [0.052, 0.52, 5.0, null], "600 K": [0.051, 0.51, 4.9, null], "900 K": [0.049, 0.49, 4.8, null]}, "third": {"300 K": [0.049, 0.49, 4.8, null], "600 K": [0.048, 0.48, 4.7, null], "900 K": [0.047, 0.47, 4.6, null]}}, "fermi_level_above_the_conduction_band_bottom_eV": {"300 K": [-0.06, 0.01, 0.14, null], "600 K": [-0.17, -0.05, 0.12, null], "900 K": [-0.31, -0.13, 0.1, null]}, "conductivity_mass_in_electron_masses": {"300 K": [0.55, 0.55, 0.57, null], "600 K": [0.56, 0.56, 0.58, null], "900 K": [0.58, 0.58, 0.59, null]}, "seebeck_mass_in_electron_masses": {"300 K": [0.55, 0.55, 0.55, null], "600 K": [0.55, 0.55, 0.55, null], "900 K": [0.55, 0.55, 0.55, null]}, "highest_power_factor_over_relaxation_time_1e10_W_per_m_K2_s": {"300 K": 3.1, "600 K": 8.6, "900 K": 15}, "doping_at_that_power_factor_per_cm3": {"300 K": 4e+19, "600 K": 1e+20, "900 K": 2e+20}, "seebeck_coefficient_at_that_power_factor_microvolt_per_K": {"300 K": -131, "600 K": -132, "900 K": -137}, "gap_of_these_bands_eV": 5.83}, "structure": {"cell": {"a": 5.392, "b": 7.406, "c": 12.427, "beta": 108.9}, "sites": [["K", "4e", 0.1637, 0.2232, 0.3436], ["Li", "4e", 0.3193, 0.0406, 0.6371], ["H", "4e", 0.3607, 0.5945, 0.6586], ["H", "4e", 0.456, 0.1038, 0.1581], ["P", "4e", 0.2418, 0.727, 0.9492], ["O", "4e", 0.019, 0.6245, 0.8671], ["O", "4e", 0.2694, 0.704, 0.0739], ["O", "4e", 0.4452, 0.005, 0.209], ["O", "4e", 0.5008, 0.7118, 0.9265], ["F", "4e", 0.1633, 0.5647, 0.4241]], "relaxed_in": "r²SCAN", "starting_structure": "a calculated one from the Materials Project"}, "ground_state": {"method": "r²SCAN", "program": "dft", "energy_above_hull_meV_per_atom": 36, "magnetic_order": "none"}, "notes_on_the_results": {"notes": ["The bands have a gap of 5.83 eV, against a gap of 5.83 eV without spin–orbit coupling.", "Within 0.3 eV of their bottom, the conduction bands have minima at Γ (one valley).", "The sums count the calculated bands' states within 1.2 eV of the band edges, with BoltzTraP2's limit on the Fermi function's argument (fd._FD_XMAX) set to 60. For the second set, our script finds the mean squared velocity at each energy in bins of 0.005 meV, on up to eight randomly shifted k-meshes.", "BoltzTraP2 interpolated the bands from 258 k-points that symmetry leaves distinct, and misses further points near the edges by about 1 meV. The crystal's lattice planes lie up to 11.8 Å apart, so each k-point near a band edge was put on a line of 12 across the zone, at right angles to those planes. As a check, the sums were repeated with lines of half as many, and with a Fourier series that is smoother from one line to the next, each time with other random shifts. That changes the given tables of Seebeck coefficients and conductivities by 3% or less, with a coefficient's size taken as at least 86 μV/K and at most 500.", "A null Seebeck coefficient at one doping is where the Fermi level would lie over 0.5 eV beyond the gap, which wasn't calculated."]}, "run_times": {"this_property": ["r²SCAN+SOC single point with band energies, 3 runs (40 atoms, 24 k-points): from 35 s (bands at 14 k-points) to 2.6 min (bands at 73 k-points) on 16 vCPUs (Intel Xeon), summing to 4.1 min.", "r²SCAN+SOC single point with band energies (40 atoms, 24 k-points, bands at 176 k-points): 2.8 min on 16 vCPUs (Intel Xeon).", "BoltzTraP2, band interpolation and Boltzmann transport, 3 runs (40 atoms, 15 bands): from 37 s (150 irreducible k-points) to 40 s (258 irreducible k-points) on 4 vCPUs (AMD EPYC), summing to 1.9 min.", "BoltzTraP2, band interpolation and search for valleys (40 atoms, 15 bands, 88 irreducible k-points): 2 s on 4 vCPUs (AMD EPYC).", "Together these used 2.0 vCPU-hours."]}}